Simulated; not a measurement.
{"material": "P4₂/mnm V₈N(100) on Pm-3m TiIr₃(100)", "family": "joints between two conductors", "design": {"substrate": "TiIr3", "film": "V8N", "fit": 1}, "method": "One abrupt interface between two stoichiometric slabs in vacuum, at 0 K, with the film strained to the substrate. Indices are on the axes of each space group's standard setting. Each crystal was relaxed beforehand in r²SCAN+rVV10 in VASP. The learned potential PET-MAD ranked its faces and endings, and with D3 chose the arrangement, and but for magnetic metals and some other magnets set the film's thinning and inner displacements and each slab's far face, which DFT holds as they are. r²SCAN+rVV10 in our DFT code (PAW, 480 eV, dipole correction) relaxed up to 6 Å on each side of the interface, and the same atoms of each slab alone, for up to three pairs of endings. The values are those of the pair with the highest work of separation less the cost of its two cuts, which is the potential's less what the bare slabs gain in DFT.", "check_against_measurements": {"summary": "The works were compared with published values for 30 pairs. The 6 pairs of solid elements, whose values rest on estimated surface energies, were 0.27 J/m² off (root mean square), but the 24 of a metal on a carbide, nitride or boride, mostly measured as liquid drops and then raised by 28% (the median by which the solid metals' calculated surface energies exceed their liquids' measured surface tensions), were 1.3 J/m² too high on average, and their differences hardly beat predicting none (1.15 against 1.26 J/m²). The work functions of 41 faces, nearly all of elements, were 0.31 eV off, and 0.11 eV too low on average. Works between other compounds, and the distance, are unchecked. About a fifth of the library was added after this comparison: most of its magnets, ordered alloys and semimetals, every crystal of over 24 atoms, and those with Pr, Nd or a noble gas.", "properties": {"work of separation": {"bar": "missed, with an error in a change of 1.18 J/m², against a bar of 0.45 and 1.44 for predicting no change", "least_change_taken_as_resolved": "1.45 J/m²"}, "contact potential": {"bar": "missed, with an error in a change of 0.41 eV, against a bar of 0.30 and 0.82 for predicting no change", "least_change_taken_as_resolved": "0.45 eV"}}}, "warnings": ["Nothing tests how far the two crystals would react in time, or whether this interface could be grown. Other faces, endings or oxygen contents can give very different values."], "substrate": {"formula": "TiIr3", "space_group": "Pm-3m", "lattice_lengths_A": [3.841, 3.841, 3.841], "face": "(100)", "cells_in_the_ending": 1, "outer_planes_before_relaxing": "Ir₂, TiIr at 1.9 Å", "on_the_relaxed_bare_face": "each element's outermost atom lies at a depth of 0.0 Å for Ir and 1.8 Å for Ti", "bare_work_function_eV": 5.15}, "film": {"formula": "V8N", "space_group": "P4_2/mnm", "lattice_lengths_A": [8.673, 8.673, 2.954], "face": "(100)", "cells_in_the_ending": 1, "outer_planes_before_relaxing": "V₂, V₂ at 0.4 Å, N at 1.4 Å, V₃ at 2.4 Å", "on_the_relaxed_bare_face": "each element's outermost atom lies at a depth of 0.0 Å for V and 1.3 Å for N", "note": "The lattice lengths are the unstrained crystal's, and the bare levels the strained film's.", "bare_work_function_eV": 4.95}, "fit": "3 cells of V₈N(100) on 5 of TiIr₃(100), with [001] along [012], in 73.8 Å² and 141 atoms; the film is strained by −1.0% and −3.1% in the plane and +2.3% along its normal", "values": {"work_of_separation_J_per_m2": 6.56, "shortest_distance_across_A": 2.36, "contact_potential_eV": -0.2}, "standard_errors": {}, "definitions": {"work_of_separation_J_per_m2": "The energy to part the interface into two relaxed slabs, with the film still strained.", "shortest_distance_across_A": "The shortest distance between an atom of the substrate and one of the film.", "contact_potential_eV": "The film's work function less the substrate's, on the bare faces that join."}, "search": ["the learned potential PET-MAD, with D3's dispersion, relaxed 48 placings of 6 pairs of endings, and has a work of separation of 6.96 J/m² for this one", "TiIr₃ ends, before relaxing and in one cell of its face, in Ir₂, TiIr at 1.9 Å", "V₈N ends, before relaxing and in one cell of its face, in V₂, V₂ at 0.4 Å, N at 1.4 Å, V₃ at 2.4 Å"], "other_endings": ["in the same DFT with TiIr₃ ending in TiIr, Ir₂ at 1.9 Å, which ranks 0.69 J/m² behind: contact potential −0.13 eV and work of separation 5.89 J/m², with a bare work function of 5.08 eV for TiIr₃ and V–Ir nearest across (its joined cell's furthest atom, of V, moved 0.25 Å)", "in the same DFT with V₈N ending in V₂, V₂ at 2.0 Å, V₂ at 2.2 Å (the cut goes through a plane of V₄, and leaves it partly filled, with V₂), which ranks 0.79 J/m² behind: contact potential −1.15 eV and work of separation 5.95 J/m², with a bare work function of 4.00 eV for V₈N and V–Ir nearest across (its joined cell's furthest atom, of V, moved 1.89 Å; less sure, for a rearranged joined cell)"], "bonding": "shortest distance across 2.36 Å (V–Ir, the film's atom first); contacts within 1.17 times their covalent radii and 0.7 Å of both atoms' shortest: V–Ir 38.0 per nm² at 2.36–3.04 Å", "structure": {"cell_A": [[3.841, 7.682, 0.0], [-7.682, 3.841, 0.0], [0.0, 0.0, 38.4]], "symbols": "Ti Ir Ir Ir Ti Ir Ir Ir Ti Ir Ir Ir Ti Ir Ir Ir Ti Ir Ir Ir Ti Ir Ir Ir Ti Ir Ir Ir Ti Ir Ir Ir Ti Ir Ir Ir Ti Ir Ir Ir Ti Ir Ir Ir Ti Ir Ir Ir Ti Ir Ir Ir Ti Ir Ir Ir Ti Ir Ir Ir V V V V N V V V V V V V V N V V V V V V V V N V V V V V V V V N V V V V V V V V N V V V V V V V V N V V V V V V V V N V V V V V V V V N V V V V V V V V N V V V V", "substrate_atoms": 60, "positions_from_the_learned_potential_A": [[-3.84, 3.84, 7.77], [-1.92, 5.76, 7.67], [-3.84, 5.76, 9.56], [-1.92, 3.84, 9.56], [-3.84, 3.84, 11.55], [-1.92, 5.76, 11.49], [-3.85, 5.76, 13.42], [-1.92, 3.85, 13.43], [-3.85, 3.86, 15.36], [-1.96, 5.83, 15.38], [-3.86, 5.79, 17.4], [-1.91, 3.91, 17.26], [-3.84, 7.68, 7.77], [-1.92, 9.6, 7.67], [-3.84, 9.6, 9.56], [-1.92, 7.68, 9.56], [-3.84, 7.68, 11.55], [-1.92, 9.6, 11.49], [-3.84, 9.59, 13.42], [-1.93, 7.69, 13.41], [-3.87, 7.67, 15.33], [-1.92, 9.58, 15.35], [-3.88, 9.58, 17.19], [-1.88, 7.73, 17.32], [-7.68, 3.84, 7.77], [-5.76, 5.76, 7.67], [0.0, 1.92, 9.56], [-5.76, 3.84, 9.56], [3.84, 7.68, 11.55], [-5.76, 5.76, 11.49], [0.01, 1.92, 13.43], [-5.75, 3.84, 13.42], [-7.64, 3.83, 15.29], [-5.74, 5.72, 15.4], [0.03, 1.87, 17.31], [-5.77, 3.73, 17.32], [0.0, 3.84, 7.77], [1.92, 5.76, 7.67], [0.0, 5.76, 9.56], [-5.76, 7.68, 9.56], [-0.0, 3.84, 11.55], [1.92, 5.76, 11.49], [-0.01, 5.76, 13.42], [-5.77, 7.67, 13.42], [-0.01, 3.82, 15.3], [1.91, 5.73, 15.33], [0.0, 5.82, 17.15], [1.85, 3.81, 17.31], [0.0, 7.68, 7.77], [-1.92, 1.92, 7.67], [0.0, 9.6, 9.56], [1.92, 7.68, 9.56], [-0.0, 7.68, 11.55], [-1.92, 1.92, 11.49], [-3.83, 1.93, 13.42], [1.92, 7.68, 13.43], [-0.01, 7.73, 15.28], [-1.89, 1.95, 15.36], [-3.81, 1.91, 17.25], [1.96, 7.67, 17.16], [-1.84, 8.78, 30.73], [-4.12, 8.32, 30.31], [2.35, 6.69, 30.25], [-0.2, 6.36, 30.1], [-0.62, 8.18, 29.41], [-2.09, 7.31, 28.32], [-3.4, 9.57, 28.25], [1.77, 5.38, 28.16], [0.59, 7.57, 27.96], [-3.84, 8.19, 26.26], [-1.44, 8.59, 26.03], [-0.23, 6.38, 25.92], [2.4, 6.67, 25.91], [-5.05, 8.79, 24.9], [-3.53, 9.63, 23.9], [-2.18, 7.36, 23.9], [0.32, 7.71, 23.76], [1.44, 5.56, 23.53], [-1.79, 8.77, 21.89], [-4.16, 8.4, 21.64], [2.31, 6.76, 21.45], [-0.33, 6.42, 21.49], [-0.62, 8.15, 20.5], [-2.22, 7.28, 19.65], [-3.34, 9.66, 19.5], [1.84, 5.52, 19.29], [0.41, 7.56, 18.99], [-3.12, 6.22, 30.73], [-5.4, 5.76, 30.31], [1.07, 4.13, 30.25], [-1.48, 3.8, 30.1], [-1.9, 5.62, 29.41], [-3.37, 4.75, 28.32], [-4.68, 7.01, 28.25], [0.49, 2.82, 28.16], [-0.69, 5.01, 27.96], [-5.12, 5.63, 26.26], [-2.72, 6.03, 26.03], [-1.51, 3.82, 25.92], [1.12, 4.11, 25.91], [-6.33, 6.23, 24.9], [-4.81, 7.07, 23.9], [-3.46, 4.79, 23.89], [-0.95, 5.14, 23.77], [0.16, 2.99, 23.54], [-3.05, 6.17, 21.91], [-5.41, 5.83, 21.65], [1.06, 4.2, 21.5], [-1.59, 3.82, 21.5], [-1.88, 5.55, 20.53], [-3.35, 4.68, 19.51], [-4.62, 7.17, 19.44], [0.58, 2.92, 19.45], [-0.65, 4.89, 19.24], [-4.4, 3.66, 30.73], [-2.84, 10.88, 30.31], [-0.21, 1.57, 30.25], [1.08, 8.92, 30.1], [-3.18, 3.05, 29.41], [-0.81, 9.87, 28.32], [-5.96, 4.44, 28.25], [3.05, 7.94, 28.16], [-1.97, 2.45, 27.96], [-2.56, 10.75, 26.26], [-4.0, 3.47, 26.03], [1.05, 8.94, 25.92], [-0.16, 1.55, 25.91], [-3.77, 11.35, 24.9], [-6.09, 4.51, 23.9], [-0.89, 9.92, 23.88], [-2.23, 2.57, 23.76], [2.73, 8.11, 23.52], [-4.29, 3.61, 21.86], [-2.86, 10.96, 21.62], [-0.22, 1.61, 21.5], [0.94, 8.94, 21.48], [-3.1, 2.96, 20.46], [-0.88, 9.9, 19.57], [-5.82, 4.66, 19.51], [3.22, 7.96, 19.31], [-1.96, 2.26, 19.08]], "relaxed_positions_A": [[-3.84, 3.84, 7.77], [-1.92, 5.76, 7.67], [-3.84, 5.76, 9.56], [-1.92, 3.84, 9.56], [-3.84, 3.84, 11.55], [-1.92, 5.76, 11.49], [-3.85, 5.76, 13.41], [-1.92, 3.85, 13.42], [-3.85, 3.85, 15.35], [-1.98, 5.82, 15.37], [-3.85, 5.8, 17.35], [-1.92, 3.9, 17.26], [-3.84, 7.68, 7.77], [-1.92, 9.6, 7.67], [-3.84, 9.6, 9.56], [-1.92, 7.68, 9.56], [-3.84, 7.68, 11.55], [-1.92, 9.6, 11.49], [-3.85, 9.6, 13.42], [-1.93, 7.68, 13.41], [-3.87, 7.67, 15.31], [-1.92, 9.59, 15.36], [-3.9, 9.58, 17.19], [-1.87, 7.71, 17.3], [-7.68, 3.84, 7.77], [-5.76, 5.76, 7.67], [0.0, 1.92, 9.56], [-5.76, 3.84, 9.56], [3.84, 7.68, 11.55], [-5.76, 5.76, 11.49], [0.0, 1.92, 13.42], [-5.76, 3.83, 13.42], [-7.66, 3.82, 15.27], [-5.75, 5.7, 15.41], [0.02, 1.85, 17.28], [-5.81, 3.72, 17.37], [0.0, 3.84, 7.77], [1.92, 5.76, 7.67], [0.0, 5.76, 9.56], [-5.76, 7.68, 9.56], [-0.0, 3.84, 11.55], [1.92, 5.76, 11.49], [-0.01, 5.76, 13.42], [-5.77, 7.66, 13.42], [-0.02, 3.82, 15.3], [1.91, 5.73, 15.33], [-0.01, 5.84, 17.13], [1.83, 3.79, 17.29], [0.0, 7.68, 7.77], [-1.92, 1.92, 7.67], [0.0, 9.6, 9.56], [1.92, 7.68, 9.56], [-0.0, 7.68, 11.55], [-1.92, 1.92, 11.49], [-3.84, 1.93, 13.42], [1.92, 7.68, 13.42], [0.0, 7.72, 15.25], [-1.9, 1.94, 15.37], [-3.82, 1.9, 17.24], [1.95, 7.67, 17.17], [-1.8, 8.81, 30.75], [-4.08, 8.35, 30.33], [2.39, 6.72, 30.26], [-0.16, 6.4, 30.12], [-0.59, 8.21, 29.43], [-2.05, 7.34, 28.33], [-3.36, 9.6, 28.27], [1.8, 5.41, 28.18], [0.63, 7.6, 27.98], [-3.8, 8.22, 26.27], [-1.4, 8.62, 26.05], [-0.19, 6.41, 25.94], [2.44, 6.7, 25.93], [-5.01, 8.82, 24.92], [-3.49, 9.66, 23.92], [-2.14, 7.38, 23.91], [0.35, 7.73, 23.78], [1.47, 5.58, 23.54], [-1.75, 8.78, 21.91], [-4.13, 8.41, 21.65], [2.35, 6.77, 21.47], [-0.29, 6.42, 21.5], [-0.57, 8.16, 20.53], [-2.16, 7.32, 19.66], [-3.29, 9.67, 19.5], [1.86, 5.53, 19.28], [0.44, 7.57, 19.04], [-3.08, 6.25, 30.75], [-5.36, 5.79, 30.33], [1.11, 4.16, 30.26], [-1.44, 3.84, 30.12], [-1.87, 5.65, 29.43], [-3.33, 4.78, 28.33], [-4.64, 7.04, 28.27], [0.52, 2.85, 28.18], [-0.65, 5.04, 27.98], [-5.08, 5.66, 26.27], [-2.68, 6.06, 26.05], [-1.47, 3.85, 25.94], [1.16, 4.14, 25.93], [-6.29, 6.26, 24.92], [-4.78, 7.11, 23.91], [-3.42, 4.81, 23.9], [-0.93, 5.17, 23.78], [0.19, 3.02, 23.55], [-3.02, 6.18, 21.9], [-5.39, 5.85, 21.66], [1.09, 4.21, 21.51], [-1.55, 3.83, 21.49], [-1.84, 5.57, 20.51], [-3.33, 4.7, 19.49], [-4.58, 7.19, 19.42], [0.59, 2.92, 19.42], [-0.64, 4.9, 19.2], [-4.36, 3.69, 30.75], [-2.8, 10.91, 30.33], [-0.17, 1.6, 30.26], [1.12, 8.96, 30.12], [-3.15, 3.09, 29.43], [-0.77, 9.9, 28.33], [-5.92, 4.48, 28.27], [3.08, 7.98, 28.18], [-1.93, 2.48, 27.98], [-2.52, 10.78, 26.27], [-3.96, 3.5, 26.05], [1.09, 8.97, 25.94], [-0.12, 1.58, 25.93], [-3.73, 11.38, 24.92], [-6.05, 4.54, 23.92], [-0.86, 9.94, 23.9], [-2.2, 2.6, 23.78], [2.76, 8.13, 23.54], [-4.27, 3.64, 21.87], [-2.83, 10.97, 21.65], [-0.19, 1.63, 21.51], [1.01, 8.95, 21.48], [-3.08, 2.98, 20.48], [-0.83, 9.91, 19.58], [-5.82, 4.68, 19.52], [3.23, 7.95, 19.31], [-1.95, 2.27, 19.1]], "largest_force_eV_per_A": 0.072}, "run_times": ["structure search with the learned potential PET-MAD and D3 (141 atoms): 459 s on 16 vCPUs (AMD EPYC).", "r²SCAN+rVV10 relaxation of a slab in our DFT code, 7 runs (60 to 141 atoms): 24 to 413 s each on 16 vCPUs (AMD EPYC, Intel Xeon).", "r²SCAN+rVV10 single point of a slab in our DFT code, 3 runs (141 atoms): 175 to 211 s each on 60 vCPUs (AMD EPYC).", "r²SCAN+rVV10 single point of a slab in our DFT code, 4 runs (60 to 81 atoms): 30 to 91 s each on 16 vCPUs (AMD EPYC, Intel Xeon)."]}